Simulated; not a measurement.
{"subject": "Diffusion of Ru in place of Si, with one Si vacancy, along the (211) twin boundary of WSi2 (C11b)", "series": ["Vacancies, alone or with a guest, diffusing along the (211) twin boundary of WSi2 (C11b), in which the moving element changes", "Diffusion of Ru in place of Si, with one Si vacancy, along grain boundaries of WSi2 (C11b), in which the boundary changes"], "method": "Plane-wave PAW r²SCAN, at a cutoff of 450 eV, with no spin–orbit coupling, zero-point energy, tunnelling or entropy. The periodic cell has 162 sites and one defect, 8.4 Å from its images. Its size is fixed, as are the atoms at its second boundary, 12.9 Å away. The perfect crystal's cell has 81 sites, and meshes that are about as dense. The perfect crystal's lowest form was also relaxed in r²SCAN in a cell of 432 sites. That changes its lowest energy by -0.41 eV in r²SCAN, -0.36 eV in PBEsol and -0.34 eV in RPBE, and the segregation energies count from there. The perfect crystal's barriers are still the smaller cell's. A learned potential proposed the defect's forms and the hops between them, some of several atoms at once, within about 4.5 Å of the boundary. An optimiser of ours then relaxed on r²SCAN's forces the forms that might be lowest, and the forms and saddles of the lowest routes, aiming at 0.03 eV/Å, on 4 k-points and with a Gaussian smearing of 0.25 eV. Those runs had no spin. It passed by those of the host's hops that the potential, corrected by the case's DFT results, put about 0.3 eV or more under their route's top. Hops in which atoms pass from site to site in a ring round the cell, or that take an antisite about half its width from the rest of the defect, were left out. Each relaxed hop was traced from end to end, in steps that move no atom by more than about 1 Å, so a short one may have no points but its ends and its top. No frequencies were calculated. Each energy is a single point on 27 k-points, with a search for lower electronic states, extrapolated from a smearing of 0.15 eV. There the program solves a few k-points and interpolates to the rest, and the search's trials take a coarser mesh. The other methods are such single points on r²SCAN's deciding structures, on 27 k-points, scaled to their own volume of WSi2: PBEsol (360 eV, lengths × 0.9988) and RPBE (360 eV, lengths × 1.011). Lengths, charges and moments are r²SCAN's. A route is a chain of hops that carries Ru on without end, at least partly along the named direction, and its migration barrier is its highest point over that defect's lowest form. A guest and its vacancy or extra atom travel together, within about half the cell's width, so routes on which they part are left out. Of the host's atoms only Si was sent from site to site, so forms and routes with antisites weren't sought, though any that turned up count. They could raise or lower the barrier. Each migration barrier counts from the lowest state in its own cell, so where the boundary binds the mover it can have a higher one than the crystal and still carry more.", "known_errors": "In random cases without a gap, a second search, twice as hard and on another potential, changed the easiest direction's value by 0.03 eV on average (2% of the mean value), and by over 0.1 eV in 4 of 32, and the other direction's by 0.02 eV on average (1% of the mean value), and by over 0.1 eV in 3 of 32. In tests, mostly of metals' grain boundaries, a new search in a cell of about twice the area changed the easiest direction's value by 0.15 eV on average (8% of the mean value), and by over 0.1 eV in 7 of 12, and the other direction's by 0.13 eV on average (6% of the mean value), and by over 0.1 eV in 3 of 11. One ordered boundary or interface at 0 K isn't a real one, which is more disordered and has many routes. In MoSi2 and WSi2 a defect's energy can converge slowly with the cell's size. So a weak binding's sign may differ at a lower coverage. ", "lab_check": "Too few measurements could be compared to pass or fail our migration barriers in conducting compounds. The mean error of r²SCAN was 1.56 eV for 3 loosely measured activation energies of guests in films of TiN (205% of their size, with all of ours too high). Such measurements disagree widely, and a film may have open gaps between its grains.", "clean_boundary": {"method": "r²SCAN", "crystal": "C11b", "disorientation_deg": 42.16, "energy_J_m2": 1.596, "excess_volume_A": 0.22, "work_of_separation_J_m2": 3.33, "roomiest_hole_radius_A": 2.23, "roomiest_hole_radius_in_the_bulk_A": 1.74, "repeat_in_coincidence_cells": 1, "found_by": "A search of 1,173 trials on interatomic potentials, ranked by the learned PET-MAD, varied the grains' slide, the boundary's number of atoms and its repeat, at the crystal's composition. r²SCAN relaxed the lowest candidates, and this is the lowest of those that ended soundly, or the simplest that ties with it."}, "doubts": ["Some of these results are doubtful; see the notes after them."], "structures": {"of": "Ru in place of Si, with one Si vacancy, at the boundary, relaxed in r²SCAN", "cell_A": [[9.3358, 3.9674, 0.0], [-2.8725, 7.9348, 0.0], [0.0, 0.0, 25.8618]], "boundary_at_z_A": 12.93, "symbols": "W W W W W W W W W Si Si Si Si Si Si Si Si Si Si Si Si Si Si Si Si Si Si W W W W W W W W W W W W W W W W W W W W W W W W W W W W W W W W W W W W W W W W W W W W W Si Si Si Si Si Si Si Si Si Si Si Si Si Si Si Si Si Si Si Si Si Si Si Si Si Si Si Si Si Si Si Si Si Si Si Si Si Si Si Si Si Si Si Si Si Si Si Si Si Si Si Si Si Si Si Si Si Si Si Si Si Si Si Si Si Si Si Si Si Si Si Si Si Si Si Si Si Si Si Si Si Si Si Si Si Si Si Si Ru", "lowest_form_A": [[5.83, -1.08, 0.0], [2.89, -0.89, 1.57], [2.89, -0.89, 24.29], [7.98, 2.88, 0.0], [5.04, 3.08, 1.57], [5.04, 3.08, 24.29], [10.14, 6.85, 0.0], [7.2, 7.05, 1.57], [7.2, 7.05, 24.29], [1.05, 0.14, 0.0], [3.85, -2.56, 0.0], [2.86, 1.69, 1.21], [5.04, 0.48, 1.99], [5.04, 0.48, 23.87], [2.86, 1.69, 24.65], [3.21, 4.11, 0.0], [6.0, 1.41, 0.0], [5.01, 5.66, 1.21], [7.2, 4.45, 1.99], [7.2, 4.45, 23.87], [5.01, 5.66, 24.65], [5.36, 8.08, 0.0], [8.16, 5.38, 0.0], [7.16, 9.62, 1.21], [9.35, 8.41, 1.99], [9.35, 8.41, 23.87], [7.16, 9.62, 24.65], [2.15, 3.31, 2.96], [4.31, -0.4, 4.35], [1.44, -0.13, 5.78], [5.75, 0.12, 7.19], [2.88, 0.39, 8.59], [5.04, -3.32, 9.97], [4.31, 0.92, 11.42], [1.35, 1.09, 12.93], [4.3, 0.92, 14.44], [5.04, -3.32, 15.89], [2.87, 0.39, 17.27], [5.74, 0.12, 18.68], [1.44, -0.13, 20.09], [4.31, -0.4, 21.51], [2.14, 3.31, 22.9], [4.3, 7.28, 2.96], [6.47, 3.57, 4.35], [3.6, 3.84, 5.78], [7.9, 4.09, 7.17], [5.04, 4.36, 8.6], [7.2, 0.65, 9.99], [6.47, 4.85, 11.37], [3.52, 5.08, 12.93], [6.47, 4.85, 14.5], [7.2, 0.65, 15.87], [5.04, 4.36, 17.26], [7.9, 4.09, 18.69], [3.6, 3.84, 20.08], [6.46, 3.57, 21.51], [4.3, 7.28, 22.9], [6.45, 11.25, 2.96], [8.62, 7.54, 4.35], [5.75, 7.8, 5.78], [10.06, 8.06, 7.17], [7.19, 8.33, 8.6], [9.36, 4.61, 9.98], [8.58, 8.8, 11.38], [5.64, 9.01, 12.93], [8.57, 8.8, 14.49], [9.36, 4.61, 15.88], [7.19, 8.33, 17.26], [10.05, 8.06, 18.69], [5.75, 7.8, 20.08], [8.62, 7.54, 21.52], [6.45, 11.25, 22.9], [5.06, -2.06, 2.46], [2.14, 0.74, 3.43], [4.32, 2.17, 3.87], [4.31, -2.95, 4.86], [1.45, 2.44, 5.28], [3.59, 1.27, 6.26], [3.6, -1.27, 6.73], [5.74, -2.44, 7.7], [2.88, 2.96, 8.15], [2.9, -2.17, 9.12], [5.02, -0.78, 9.64], [2.14, 2.06, 10.5], [2.27, -0.54, 10.97], [6.13, -0.11, 12.94], [3.29, 2.6, 12.93], [2.26, -0.54, 14.89], [2.14, 2.06, 15.36], [5.01, -0.78, 16.23], [2.9, -2.17, 16.74], [2.88, 2.96, 17.71], [5.74, -2.44, 18.17], [3.6, -1.27, 19.13], [3.59, 1.27, 19.6], [1.45, 2.44, 20.58], [4.31, -2.95, 21.0], [4.32, 2.17, 21.99], [2.13, 0.74, 22.43], [5.06, -2.06, 23.4], [7.22, 1.9, 2.46], [4.29, 4.71, 3.44], [6.47, 6.14, 3.87], [6.46, 1.01, 4.86], [3.6, 6.41, 5.29], [5.75, 5.24, 6.25], [5.75, 2.7, 6.72], [7.9, 1.52, 7.68], [5.03, 6.91, 8.12], [5.02, 1.78, 9.09], [7.22, 3.22, 9.51], [4.24, 6.03, 10.52], [4.3, 3.49, 10.95], [6.49, 2.28, 11.7], [8.3, 3.83, 12.94], [5.5, 6.51, 12.93], [6.49, 2.28, 14.16], [4.3, 3.49, 14.91], [4.24, 6.02, 15.34], [7.22, 3.22, 16.35], [5.02, 1.78, 16.77], [5.03, 6.91, 17.74], [7.9, 1.52, 18.19], [5.75, 2.7, 19.14], [5.75, 5.23, 19.61], [3.6, 6.41, 20.58], [6.46, 1.01, 21.0], [6.47, 6.14, 21.99], [4.29, 4.71, 22.43], [7.22, 1.9, 23.4], [9.37, 5.87, 2.45], [6.44, 8.68, 3.43], [8.63, 10.11, 3.87], [8.62, 4.98, 4.85], [5.76, 10.37, 5.28], [7.9, 9.2, 6.25], [7.91, 6.66, 6.71], [10.06, 5.49, 7.68], [7.21, 10.88, 8.12], [7.19, 5.76, 9.08], [9.38, 7.19, 9.52], [6.44, 9.99, 10.49], [6.46, 7.44, 10.95], [8.65, 6.24, 11.7], [10.36, 7.8, 12.93], [7.64, 10.5, 12.93], [8.65, 6.24, 14.16], [6.46, 7.44, 14.91], [6.44, 9.99, 15.37], [9.37, 7.19, 16.34], [7.19, 5.75, 16.78], [7.2, 10.88, 17.75], [10.06, 5.49, 18.18], [7.91, 6.66, 19.15], [7.9, 9.2, 19.61], [5.76, 10.37, 20.58], [8.62, 4.98, 21.01], [8.63, 10.11, 21.99], [6.44, 8.68, 22.43], [9.37, 5.87, 23.41], [4.19, -1.68, 12.93]], "top_of_the_easiest_route_A": [[5.83, -1.08, 0.0], [2.89, -0.89, 1.57], [2.89, -0.89, 24.29], [7.98, 2.88, 0.0], [5.04, 3.08, 1.57], [5.04, 3.08, 24.29], [10.14, 6.85, 0.0], [7.2, 7.05, 1.57], [7.2, 7.05, 24.29], [1.05, 0.14, 0.0], [3.85, -2.56, 0.0], [2.86, 1.69, 1.21], [5.04, 0.48, 1.99], [5.04, 0.48, 23.87], [2.86, 1.69, 24.65], [3.21, 4.11, 0.0], [6.0, 1.41, 0.0], [5.01, 5.66, 1.21], [7.2, 4.45, 1.99], [7.2, 4.45, 23.87], [5.01, 5.66, 24.65], [5.36, 8.08, 0.0], [8.16, 5.38, 0.0], [7.16, 9.62, 1.21], [9.35, 8.41, 1.99], [9.35, 8.41, 23.87], [7.16, 9.62, 24.65], [2.12, 3.3, 2.96], [4.28, -0.41, 4.34], [1.39, -0.15, 5.76], [5.68, 0.1, 7.17], [2.8, 0.35, 8.59], [4.95, -3.37, 9.99], [4.2, 0.82, 11.38], [1.37, 0.91, 12.94], [4.37, 0.9, 14.47], [5.15, -3.3, 15.9], [2.97, 0.41, 17.28], [5.81, 0.16, 18.71], [1.49, -0.11, 20.1], [4.34, -0.39, 21.52], [2.17, 3.32, 22.91], [4.28, 7.27, 2.96], [6.43, 3.55, 4.34], [3.55, 3.82, 5.77], [7.84, 4.07, 7.16], [4.94, 4.33, 8.59], [7.09, 0.62, 9.97], [6.37, 4.84, 11.36], [3.6, 5.07, 12.94], [6.59, 4.87, 14.46], [7.26, 0.68, 15.89], [5.1, 4.4, 17.25], [7.96, 4.12, 18.7], [3.65, 3.86, 20.09], [6.5, 3.58, 21.52], [4.32, 7.29, 22.9], [6.43, 11.24, 2.96], [8.59, 7.52, 4.34], [5.7, 7.78, 5.76], [10.0, 8.04, 7.16], [7.1, 8.29, 8.55], [9.27, 4.58, 9.98], [8.42, 8.75, 11.27], [5.59, 9.07, 12.82], [7.28, 7.82, 14.58], [9.46, 4.6, 15.95], [7.27, 8.36, 17.27], [10.11, 8.08, 18.7], [5.8, 7.83, 20.08], [8.65, 7.55, 21.52], [6.47, 11.26, 22.9], [5.05, -2.07, 2.45], [2.11, 0.73, 3.43], [4.29, 2.16, 3.86], [4.27, -2.97, 4.84], [1.41, 2.42, 5.27], [3.54, 1.24, 6.24], [3.54, -1.29, 6.7], [5.68, -2.47, 7.67], [2.81, 2.91, 8.11], [2.79, -2.21, 9.05], [4.96, -0.79, 9.53], [2.05, 2.0, 10.52], [2.04, -0.59, 10.99], [6.35, 2.25, 11.71], [3.09, 2.64, 12.94], [4.52, -1.65, 14.16], [2.24, -0.41, 14.96], [2.19, 2.1, 15.36], [5.14, -0.7, 16.35], [2.99, -2.16, 16.8], [2.95, 2.97, 17.75], [5.81, -2.41, 18.21], [3.65, -1.25, 19.15], [3.64, 1.29, 19.63], [1.49, 2.46, 20.59], [4.34, -2.94, 21.01], [4.35, 2.19, 22.0], [2.16, 0.75, 22.44], [5.08, -2.06, 23.42], [7.2, 1.9, 2.45], [4.26, 4.7, 3.43], [6.44, 6.13, 3.86], [6.42, 1.0, 4.85], [3.56, 6.39, 5.27], [5.69, 5.21, 6.24], [5.69, 2.67, 6.71], [7.83, 1.5, 7.66], [4.96, 6.88, 8.1], [4.93, 1.75, 9.09], [7.12, 3.19, 9.52], [4.2, 6.0, 10.51], [4.24, 3.45, 10.98], [8.34, 3.76, 12.7], [3.26, 7.74, 12.8], [6.57, 2.31, 14.13], [4.42, 3.5, 14.83], [4.45, 6.09, 15.36], [7.27, 3.25, 16.34], [5.1, 1.82, 16.76], [5.11, 6.95, 17.73], [7.95, 1.56, 18.18], [5.8, 2.72, 19.15], [5.8, 5.26, 19.6], [3.65, 6.43, 20.59], [6.5, 1.03, 21.02], [6.5, 6.15, 21.99], [4.31, 4.72, 22.43], [7.23, 1.91, 23.41], [9.36, 5.86, 2.45], [6.42, 8.67, 3.42], [8.6, 10.1, 3.86], [8.58, 4.97, 4.84], [5.71, 10.36, 5.27], [7.85, 9.18, 6.23], [7.85, 6.64, 6.7], [9.99, 5.46, 7.66], [7.12, 10.85, 8.1], [7.1, 5.72, 9.07], [9.29, 7.14, 9.5], [6.34, 9.97, 10.49], [6.33, 7.41, 10.92], [8.59, 6.24, 11.71], [10.65, 10.11, 11.75], [7.99, 10.06, 13.28], [8.88, 6.08, 14.1], [5.54, 6.63, 13.08], [6.43, 10.05, 15.42], [9.42, 7.29, 16.22], [7.26, 5.84, 16.7], [7.26, 10.89, 17.78], [10.1, 5.53, 18.19], [7.97, 6.68, 19.14], [7.96, 9.22, 19.64], [5.79, 10.4, 20.58], [8.65, 5.0, 21.02], [8.65, 10.12, 22.0], [6.47, 8.69, 22.43], [9.39, 5.88, 23.42], [3.73, -3.72, 13.26]]}, "notes_on_the_results": {"doubts": ["For Ru in place of Si, with one Si vacancy, at the boundary: its route along [1-20] passes a form with an atom on another element's site, and such routes weren't sought systematically.", "For Ru in place of Si, with one Si vacancy, at the boundary: its route along [21-5] passes a form with an atom on another element's site, and such routes weren't sought systematically."]}, "run_times": ["search for forms and paths on the learned potential PET-MAD (161 atoms): 3,481 s on 16 vCPUs (AMD EPYC).", "r²SCAN relaxations of forms, paths and saddles in the DFT code, 12 runs (161 atoms): 10 to 134 s each on one H100.", "force constants on the learned potential PET-MAD, from which DFT's optimiser starts, 9 runs (161 atoms): 84 to 343 s each on 8 vCPUs (AMD EPYC, Intel Xeon).", "search for forms and paths on the learned potential PET-MAD, 12 runs (80 to 161 atoms): 4 to 352 s each on 8 vCPUs (AMD EPYC, Intel Xeon).", "r²SCAN single point, with a search for lower electronic states, in the DFT code, 16 runs (161 to 432 atoms): 30 to 127 s each on one H100.", "PBEsol stresses of the perfect crystal, for its lattice, in the DFT code (3 atoms): 22 s on 16 vCPUs (AMD EPYC).", "PBEsol single point, with a search for lower electronic states, in the DFT code, 7 runs (161 to 432 atoms): 17 to 36 s each on one H100.", "RPBE stresses of the perfect crystal, for its lattice, in the DFT code (3 atoms): 25 s on 16 vCPUs (AMD EPYC).", "RPBE single point, with a search for lower electronic states, in the DFT code, 7 runs (161 to 432 atoms): 18 to 37 s each on one H100.", "r²SCAN relaxations of forms, paths and saddles in the DFT code, 4 runs (80 atoms): 126 to 588 s each on 8 vCPUs (AMD EPYC 9755).", "r²SCAN single point, with a search for lower electronic states, in the DFT code, 7 runs (80 to 81 atoms): 262 to 734 s each on 8 vCPUs (AMD EPYC, AMD EPYC 9755, Intel Xeon).", "PBEsol single point, with a search for lower electronic states, in the DFT code, 4 runs (80 to 81 atoms): 102 to 187 s each on 8 vCPUs (AMD EPYC, AMD EPYC 9755).", "RPBE single point, with a search for lower electronic states, in the DFT code, 4 runs (80 to 81 atoms): 155 to 335 s each on 8 vCPUs (AMD EPYC 9755, Intel Xeon Platinum 8259CL).", "r²SCAN relaxation (80 atoms): 65 s on 8 vCPUs (AMD EPYC 9755).", "r²SCAN relaxation (431 atoms): 21 s on one H100."]}